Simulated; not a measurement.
{"formula": "Mg3PN", "space_group": "P4/mbm", "property": "Bader charges", "method": {"name": "r²SCAN, with Bader's analysis of the density", "program": "our DFT code", "known_error": "In our tests on over 100 crystals, our DFT code's and VASP's mean charges of an element differed by 0.01 e in the median, and by about 0.3 e at most, in perchlorates, where our DFT code's match a calculation with all the electrons."}, "notes": ["A Bader charge is not an oxidation state: in a salt it's usually smaller, and in an alloy it also counts how the atoms share the space.", "Our own script averages the atoms' charges, and gives any maximum of the density on a bond between two like atoms of a non-metal or metalloid to those atoms.", "The remaining notes are on the crystal's structure and ground state.", "The gap in r²SCAN is typically 20 to 30% too narrow, by our tests."], "values": {"mean_charges_e": {"Mg": 1.67, "P": -2.48, "N": -2.53}, "mean_basin_volumes_Å3": {"Mg": 5.5, "P": 35.9, "N": 19.4}}, "structure": {"cell": {"a": 5.858, "c": 4.184}, "sites": [["Mg", "2a", 0, 0, 0], ["Mg", "4h", 0.2059, 0.7059, 0.5], ["P", "2d", 0, 0.5, 0], ["N", "2b", 0, 0, 0.5]], "relaxed_in": "r²SCAN", "starting_structure": "a calculated one from the Open Quantum Materials Database"}, "ground_state": {"method": "r²SCAN", "program": "our DFT code", "energy_above_hull_meV_per_atom": 0, "magnetic_order": "none"}, "run_times": {"this_property": ["Our DFT code, r²SCAN single point with Bader charges (10 atoms, 300 k-points): 7 s on 4 vCPUs (AMD EPYC)."]}}